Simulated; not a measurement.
{"formula": "Pd2GeO6", "space_group": "Pnnm", "property": "refractive index and optical absorption", "method": {"name": "r²SCAN by independent particles, moved to HSE06's gap, without excitons, local fields, phonons or spin–orbit coupling", "program": "dft", "known_error": "In our tests on 54 crystals with direct gaps over 1.2 eV, it missed the refractive index measured below the gap by 3% on average, while Abbe numbers were about a quarter too high, and absorption near the edge was often only half the measured."}, "notes": ["The onsets share the error of HSE06's gap. We have no test on such crystals, and in our tests on nine compounds of Pd, Pt or Ir without moments, none an oxide, fluoride or chloride, HSE06 missed the measured gap by 0.3 eV on average, either way.", "Coordinates of k are in the reciprocal axes of the conventional cell."], "caution": "Some of these results are doubtful; see the notes after them.", "structure": {"cell": {"a": 4.321, "b": 5.057, "c": 8.546}, "sites": [["Pd", "4e", 0, 0, 0.1779], ["Ge", "2c", 0, 0.5, 0], ["O", "4g", 0.2214, 0.1767, 0], ["O", "8h", 0.2482, 0.6688, 0.1539]], "relaxed_in": "r²SCAN", "starting_structure": "a calculated one from the Open Quantum Materials Database"}, "values": {"refractive_index_at_long_wavelengths": 2.85, "electronic_permittivity": 8.13, "refractive_index_at_589_nm": 3.35, "refractive_index_at_589_nm_by_polarisation": {"along a": 3.14, "along b": 3.45, "along c": 3.45}, "birefringence_at_long_wavelengths": 0.276, "birefringence_at_589_nm": 0.309, "abbe_number": null, "onset_of_direct_absorption_at_1_per_μm_eV": 2.05, "onset_above_band_gap_eV": 0.24, "onset_of_direct_absorption_at_10_per_μm_eV": 2.43, "direct_absorption_at_589_nm_per_μm": 2.7, "efficiency_of_an_ideal_solar_cell_0.5_μm_thick_by_direct_absorption_percent": 18.9}, "ground_state": {"method": "r²SCAN", "program": "dft", "energy_above_hull_meV_per_atom": 47, "magnetic_order": "none"}, "notes_on_the_results": {"notes": ["Every transition is moved up by 1.26 eV, which makes the least direct gap 1.98 eV, as in HSE06. The band gap in HSE06 is 1.81 eV, and without phonons nothing is absorbed between the two.", "The transition across r²SCAN's least direct gap, at a point near k = (0.1, 0.33, 0), is forbidden or nearly so: its Kane energy 2|p|²/m is under 0.01 eV. The first transition at that point whose mean Kane energy is 1 eV or more lies 2.91 eV higher.", "The polarisations' onsets lie close together: their spread, from where one reaches 1 per μm to where all do, is 0.03 eV.", "Up to 9 eV, the mean ε₂, smoothed by 0.1 eV, has a peak of 15 at 5.1 eV.", "Light of 589 nm lies above the direct gap, so the index there is the real part of a complex one, which we haven't tested and which can change fast with the wavelength. The mean index rises by 0.2126 from 656 to 486 nm, for an Abbe number of 11.0, which doesn't count, since the crystal absorbs at or near those wavelengths.", "Sunlight (AM1.5G) offers 19.4 mA/cm² above the band gap of 1.81 eV, of which a film 500 nm thick on a mirror, with no reflection at its front, absorbs 13.7 by direct transitions. With only the radiative loss of a perfect absorber with that gap, a film's efficiency would be 18.9%. That is as uncertain as the absorption near the edge.", "The shift exceeds the gap that it corrects, so the strength of the absorption near the edge is uncertain.", "The remaining notes are on the crystal's structure and ground state.", "In our tests on compounds of Rh, Ir, Pd, Pt or Au with oxygen or a halogen, so narrow a gap in r²SCAN was typically 45 to 65% narrower than HSE06's, which may itself be too wide."]}, "run_times": {"this_property": ["HSE06 single point with band energies (18 atoms, 108 k-points, bands at 9 k-points): 40 s on 16 vCPUs (AMD EPYC).", "r²SCAN single point with independent-particle optics (18 atoms, 180 k-points, 90-point k-mesh for the optics, 152 bands, k·p interpolation between the k-points): 77 s on 4 vCPUs (Intel Xeon).", "r²SCAN single point with independent-particle optics (18 atoms, 180 k-points, 1 k-point for the optics, 43 empty bands): 22 s on 4 vCPUs (AMD EPYC).", "Together these used 17 vCPU-minutes."]}}